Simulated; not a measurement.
{"property": "core-level binding energies and their shifts (XPS)", "surface": "bare NiSi(010), in the setting Pnma, whose b is the shortest axis", "species": "B2H6 (diborane), adsorbed whole. 2 of its H are each bonded to 1 Ni of the surface; 1 of its B is bonded to 2 Ni of the surface. Within the slab 2 Ni–Si and 1 Si–Si bonds opened and 1 Ni–Si and 3 Si–Si bonds formed.", "structure_from": "r²SCAN+rVV10 in our DFT code relaxed it, after a search with a learned potential. It's the lowest structure found in which the adsorbate stays whole, but the search also met a lower product of a reaction. In that functional it lies at -0.86 eV from the clean slab and the free adsorbate.", "series": ["Core levels after adsorption of B2H6 on bare silicides and aluminides, changing the compound"], "slab": "The slab was cut from the bulk crystal, with 5 atomic layers. The lowest 2 are held at the bulk's places. Here its cell has 40 Ni, 40 Si, 2 B and 6 H in all, on 1.13 nm², which makes 0.89 of the added species per nm². This five-layer slab takes a (1×2) distortion of up to 0.5 Å, which is calculated and not a measured one, and an adsorbate can change it. The clean face is metastable, as a rearranged form of a slab of 80 atoms lies about 0.1 eV lower in r²SCAN+rVV10.", "definition": "A binding energy is the energy that takes one electron out of that atom's core shell, with the other electrons relaxed and the nuclei held, as in the main line of an X-ray photoelectron spectrum (XPS). It counts from the Fermi level. For a shift from a gas, the clean face's work function is added. A shift is this line less the other, so that a positive one is a higher binding energy. Its initial-state part is the change in the depth of the shell's Kohn–Sham level without a hole, and its final-state part is the rest, which is negative where the hole is better screened. Satellites, multiplets and vibrations are left out.", "method": "Plane-wave PAW DFT in VASP 6.6.1, in r²SCAN, RPBE and PBEsol, all on that one structure, with a cutoff of 450 eV, real-space projectors, Gaussian smearing of 0.15 eV, a shifted 3×3 mesh, and the Coulomb kernel cut off across the vacuum. The PAW files are Ni, Si_GW, B and H. Each energy is the difference of two self-consistent total energies, with and without the hole (ΔSCF). The hole is spherical and has no spin, and the rest of the core is frozen. The runs have no spin. The electron goes to the Fermi level. Our own classical correction, for a charge and its mirror image with the calculated dipole, takes out the repulsion of the hole's periodic images. Charges are Bader's, from critic2, and count the hole's own. They're only a rough guide to a shift, since a hole makes its atom's basin swell, and the border between two atoms of one element moves easily. So a species' gain of Bader electrons overstates what the hole draws from the slab, most of all where its atom is bonded to the surface. A bond here is a distance within about 0.4 Å of the sum of two covalent radii.", "scale": "The calculation gives only differences, so each functional is made to match one measured line of each element, which no shift depends on: B 1s at 199.98 eV in BCl3 gas (as given by Beach, 1985); Ni 2p3/2 at 852.8 eV from the Fermi level in NiAl (as given by Hsu et al., 1988); Si 2p3/2 at 107.1 eV in SiH4 gas (our estimate from the 107.3 eV that Ozaki et al., 2016 give for Si 2p, which we take for the doublet's centre).", "known_errors": "Our lab check was on faces of metals, clean and with atoms or small molecules. r²SCAN missed 19 measured shifts of the substrate's own top atoms by 0.07 eV on average, or 20% of their mean size (RPBE by 0.06 eV and PBEsol by 0.06 eV), and by 0.1 at most, and had the right sign in 15 of the 15 of 0.2 eV or more. It missed 34 binding energies by 0.20 eV on average, or 0.05% (RPBE by 0.26 eV and PBEsol by 0.27 eV), and by 0.7 at most. In a change of those from one species or surface to another it missed by 0.29 eV, or 23% of the changes' mean size. That met our own marks. It had no case like this one, with such a species on this sort of substrate, so these values' errors may be larger. The scale of Ni is set in a metallic crystal, and carries over to other materials less well. On such scales r²SCAN's binding energies of gases were off from measurements by -0.1 to +0.1 eV for Sn, -1.2 to -0.3 eV for Ti, -1.1 to -0.3 eV for Cr, +0.3 to +0.4 eV for Fe and +0.2 to +0.9 eV for Co (at most 0.3%), and no other element was tested. A distance between such a line and another element's has that error too, and shifts between like compounds should be surer. On the molecules by which we chose the PAW files, r²SCAN's shifts differed on average from those of all-electron PySCF, whose whole core relaxes, by 0.10 eV for B (3%; 5 molecules; 0.12 eV in the final-state part alone), 0.08 eV for Ni (8%; 3 molecules; 0.23 eV in the final-state part alone) and 0.18 eV for Si (7%; 6 molecules; 0.11 eV in the final-state part alone). In tests on Al, Cu or Ru, a line moved by 0.02 eV on average and 0.07 at most with the holes twice as far apart, at the same coverage (6 holes, in PBEsol); by 0.01 eV on average and 0.02 at most with a finer k-mesh (6 holes, in PBEsol); by 0.04 eV on average and 0.14 at most with a cutoff of 600 eV and exact projectors (6 holes, in r²SCAN). At the top of a tall species the holes' distance moved one by 0.11 eV. No thicker slab of a metal was tested. No shift of a surface species from a free molecule was checked against measurements, and such a one also has the error of the face's vacuum level. The lines are for this coverage, and include the field of the species in the other cells. In three PBEsol tests outside metals, a quarter of the coverage moved a line by 0.14 to 0.37 eV, or 14 to 27% of the species' change to the vacuum level. A line also depends on its structure: bonds 0.02 Å shorter moved one molecule's Hf 4f by 0.22 eV.", "substrate": {"about": "Its own lines are of a hole in a supercell of 96 atoms of the bulk crystal, at the slab's calculated lattice. The scales' crystals have lattices of their own, so even a pure metal's line can differ a little from the one that sets its scale.", "binding_energy_eV": {"Ni 2p3/2": {"r²SCAN": 853.74, "RPBE": 853.68, "PBEsol": 853.66}, "Si 2p3/2": {"r²SCAN": 99.57, "RPBE": 99.68, "PBEsol": 99.77}}, "clean_face's_work_function_eV": {"r²SCAN": 4.72, "RPBE": 4.54, "PBEsol": 4.73}, "work_function_with_the_species_in_r²SCAN_eV": 4.6}, "lines": [{"line": "B 1s", "atom": "B1", "which_is": "B in B2H6, bonded to 4 H and B, and to 2 Ni of the surface", "atoms_like_it_with_itself": 1, "bond_lengths_ang": {"H": [1.29, 1.3, 1.32, 1.37], "B": [1.78], "surface Ni": [2.14, 2.2]}, "height_over_the_clean_face's_outermost_heavy_atom_ang": 1.9, "binding_energy_eV": {"r²SCAN": 190.4, "RPBE": 190.7, "PBEsol": 190.58}, "shifts": [{"from": "free B2H6's B bonded to 4 H and B", "eV": {"r²SCAN": -1.68, "RPBE": -1.86, "PBEsol": -1.69}, "initial-state_part_in_r²SCAN_eV": 2.05, "final-state_part_in_r²SCAN_eV": -3.73}], "in_r²SCAN": {"bader_charge_without_and_with_the_hole_e": [1.51, -0.26], "species'_gain_of_bader_electrons_with_the_hole": 0.92, "correction_for_the_hole's_images_already_included_eV": 0.0}}, {"line": "B 1s", "atom": "B2", "which_is": "B in B2H6, bonded to 4 H and B", "atoms_like_it_with_itself": 1, "bond_lengths_ang": {"H": [1.19, 1.19, 1.3, 1.31], "B": [1.78]}, "height_over_the_clean_face's_outermost_heavy_atom_ang": 3.5, "binding_energy_eV": {"r²SCAN": 189.09, "RPBE": 189.39, "PBEsol": 189.22}, "shifts": [{"from": "free B2H6's B bonded to 4 H and B", "eV": {"r²SCAN": -2.99, "RPBE": -3.17, "PBEsol": -3.06}, "initial-state_part_in_r²SCAN_eV": 0.19, "final-state_part_in_r²SCAN_eV": -3.18}], "in_r²SCAN": {"bader_charge_without_and_with_the_hole_e": [1.79, -0.22], "species'_gain_of_bader_electrons_with_the_hole": 0.8, "correction_for_the_hole's_images_already_included_eV": -0.04}}, {"line": "Ni 2p3/2", "atom": "Ni3", "which_is": "surface Ni bonded to H and 4 Si, and to B of the species", "atoms_like_it_with_itself": 2, "bond_lengths_ang": {"H": [1.6], "Si": [2.28, 2.35, 2.37, 2.37], "species B": [2.2]}, "height_over_the_clean_face's_outermost_heavy_atom_ang": 0.3, "binding_energy_eV": {"r²SCAN": 852.99, "RPBE": 852.96, "PBEsol": 852.97}, "shifts": [{"from": "the substrate's own line", "eV": {"r²SCAN": -0.75, "RPBE": -0.71, "PBEsol": -0.7}, "initial-state_part_in_r²SCAN_eV": -0.71, "final-state_part_in_r²SCAN_eV": -0.04}], "in_r²SCAN": {"bader_charge_without_and_with_the_hole_e": [-0.3, 0.05], "range_of_the_like_atoms'_initial-state_shifts_from_this_one_eV": [0.0, 0.2], "correction_for_the_hole's_images_already_included_eV": 0.0}}], "agreement_of_the_functionals": {"shifts_whose_sign_they_agree_on": 3, "shifts_whose_sign_they_disagree_on": 0, "their_mean_span": "0.14 eV, or 8% of the shifts' mean size"}, "clean_face's_top_atoms'_binding_energies_in_r²SCAN_eV": ["Ni bonded to 4 Si, 0.0 Å deep: 852.90", "Ni bonded to 5 Si, 0.1 Å deep: 852.82", "Ni bonded to 6 Si, 1.4 Å deep: 853.49", "Ni bonded to 6 Si, 2.0 Å deep: 853.55"], "structure": {"about": "In Å, with z along the outward normal. The atoms with lines are numbered, and the rest of the species and the slab's nearest atoms follow.", "cell_ang": [[10.179, 0.0, 0.0], [0.0, 11.095, 0.0], [0.0, 0.0, 21.0]], "atoms": ["B1 0.00 0.00 0.00", "B2 -0.03 0.70 1.64", "Ni3 -1.45 -0.49 -1.59", "H -1.02 -0.78 -0.08", "H -0.27 1.20 0.45", "H 1.22 -0.29 -0.35", "H 0.96 1.23 2.04", "H 0.29 -0.50 1.25", "H -1.05 0.65 2.24", "Ni 1.16 0.45 -1.74", "Si -0.43 0.37 -3.44", "Si -2.85 -1.24 -3.32", "Si -2.58 -2.52 -1.17", "Si -2.20 1.74 -1.90", "Ni -4.00 0.31 -1.96", "Ni 3.63 -0.55 -1.96", "Si 0.47 2.84 -1.88", "Ni -1.32 -3.01 -3.30", "Si 3.05 1.72 -1.92", "Si 1.96 -1.41 -3.21", "Ni -1.36 -0.97 -5.11"]}, "run_times": ["the ground state of a slab in VASP, in PBEsol and then RPBE and then r²SCAN (88 atoms): 2,637 s on 16 vCPUs (AMD EPYC).", "a core hole of a slab in VASP, in PBEsol and then RPBE and then r²SCAN, 3 runs (88 atoms): 1,992 to 2,366 s each on 16 vCPUs (AMD EPYC, Intel Xeon)."]}